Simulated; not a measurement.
{"formula": "ZrRu3C", "space_group": "Pm-3m", "property": "pair of antisites", "of": {"defect": "Ru and Zr on each other's sites", "charge": 0}, "method": {"name": "r²SCAN supercell, relaxed in a fixed cell", "program": "dft", "known_error": "It wasn't checked against measurement; in our tests larger cells changed it by up to 0.52 eV, and may change it by more where the two atoms aren't neighbours or leave their sites."}, "notes": ["Two nearby atoms of unlike elements, from among Ru and Zr, were exchanged in a supercell of 60 atoms that repeats every 10.0 Å, and all atoms were relaxed in the fixed cell."], "structure": {"cell": {"a": 4.072}, "sites": [["Zr", "1a", 0, 0, 0], ["Ru", "3c", 0, 0.5, 0.5], ["C", "1b", 0.5, 0.5, 0.5]], "relaxed_in": "r²SCAN", "starting_structure": "a calculated one from the Materials Project"}, "values": {"energy_to_exchange_two_nearby_atoms_eV": 4.94}, "ground_state": {"method": "r²SCAN", "program": "dft", "energy_above_hull_meV_per_atom": 30, "magnetic_order": "none"}, "notes_on_the_results": {"notes": ["The pair is Ru–Zr (2.88 Å), whose exchange takes 4.94 eV.", "The mean distance to the atoms that were nearest to each site goes from 2.04 to 2.20 Å with Zr on Ru's site (2 C) and from 2.88 to 2.87 Å with Ru on Zr's site (1 Zr and 11 Ru, which end at 2.62 to 2.98 Å).", "The exchanged atoms' moments: Ru +2.0 μB, against +0.0 on its own site. Each is counted in a sphere whose size follows the atom's shortest bond, so part of a change can come from that. It has a moment of 3.61 μB.", "A learned potential (PET-OMat) gave DFT its first guess, and found no other low minimum by pushing the atoms around this pair, leaving aside any in which it goes back."]}, "run_times": {"this_property": ["The learned potential PET-OMat, relaxations of a supercell with an antisite pair (60 atoms, 1 defect position): 31 s on 16 vCPUs (AMD EPYC).", "r²SCAN relaxation in a fixed cell, 3 runs (60 atoms, 3×3×3 k-mesh): from 68 s (7 steps) to 5.0 min (spin-polarised, 6 steps) on 16 vCPUs (AMD EPYC), summing to 7.4 min.", "r²SCAN single point, 2 runs (60 atoms, spin-polarised): 2.2 min (3×3×3 k-mesh) and 8.0 min (192 k-points) on 16 vCPUs (AMD EPYC).", "r²SCAN single point, 2 runs (5 atoms): 8 s (324 k-points) and 27 s (2,304 k-points) on 4 vCPUs (AMD EPYC).", "Together these used 4.9 vCPU-hours.", "Its runs, timed or not, include those on the perfect crystal."]}}